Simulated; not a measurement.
{"property": "XPS core-level shifts at a defect", "host": "α-quartz SiO₂", "formula": "SiO2", "space_group": "P3_221", "defect": "C on a site of O next to Ge on a site of Si", "symbol": "C_O–Ge_Si(-2)", "charge": -2, "series": ["Core-level shifts of C in α-quartz SiO₂", "Core-level shifts of Ge in α-quartz SiO₂", "Core-level shifts of the host's atoms around a guest on a site of O next to Ge on a site of Si in α-quartz SiO₂"], "method": "Every value is calculated by DFT, and not measured, in the plane-wave PAW program VASP 6.6.1. The cell has 144 sites, on a lattice from r²SCAN in our DFT code, with one mean-value k-point, a cutoff of 410 eV, a finer grid for the density than usual and the PAW files C, Ge_d_GW, O and Si_GW. The start is the lowest state of this charge in an earlier search of many sites, shapes and spins, in r²SCAN and HSE06. Its relaxation is in the meta-GGA r²SCAN, as a closed shell. That state's bonds, charges and core levels are used to choose at most three atoms, within 5.5 Å of the defect. On that structure, r²SCAN, the screened hybrid HSE06 and the GGA PBEsol give each one's binding energy as the difference of two total energies (ΔSCF), without and with a whole core hole. Its electron leaves the cell, the valence electrons relax, and the atoms and the other core electrons are held. The hole has no spin, and there is no spin–orbit coupling. Such an energy holds a constant of the PAW file, so only its shift is given, from a reference in the same supercell. Our own code aligns each cell with the perfect one by its far atoms' core levels, and takes out the potential of a charged defect's images, as Kumagai and Oba's point charges (Phys. Rev. B 89, 195205) in the crystal's calculated static permittivity. Bader charges are from critic2, with the smooth valence density summed in the whole density's basins, so they can differ from all-electron ones. The warm-ups start from neutral atoms' density, which in a charged cell draws a harmless warning from VASP's mixer (BRMIX).", "definitions": "A positive shift is to a higher binding energy. It's that between two peaks of one sample, with one Fermi level, in the limit of few defects. A defect that moves the Fermi level also moves all the peaks together, which isn't counted. A charged defect's own potential is counted, with no screening by free carriers or by a nearby defect of the other sign. The initial-state part is from the Kohn–Sham core level in the ground state, and the screening part is the rest, which is negative where the electrons screen the hole better than at the reference. The final state is the one that an SCF with a closed shell reached, and there are no satellites, widths or intensities. Few atoms lie beside a dilute defect, so a shift doesn't show that its peak could be seen. A small v is a vacancy.", "lab_check": "This method missed its lab check, whose mark was a mean miss of 25%. On 36 shifts of a host's atom with one or two known bonds changed, r²SCAN's mean miss was 0.63 eV, or 56% of the measured shifts' mean size (59% in HSE06 and 52% in PBEsol). Of the 34 that were measured at 0.3 eV or more, it gave 33 the right sign and 1 almost no shift, but it gave the smaller shift of Si–H in silicon the wrong sign. All are lines of O, C, Si, Ge or As, so no metal's line was checked, and none was measured at a lone defect in a bulk crystal. They are of the same bond at a surface, at an interface or in a film, where its strain, screening and charge differ. Our shift was too large in 13 of the 14 where our defect was charged (mostly O–H), and too small in 15 of the 22 where it was neutral. On 6 shifts between two forms of a guest, mostly in heavily doped or implanted samples, r²SCAN's mean miss was 2.55 eV (89%), with every sign right. Most of that miss is from two shifts in SiO₂ between forms of opposite charge, which it made about 2.5 times too large.", "known_error": "In our tests in r²SCAN, a cell about twice as large moved 35 shifts at 16 charged defects by a mean 0.02 eV (1.5% of their mean size) and at most 0.08, and 12 shifts at 6 neutral ones by a mean 0.04 eV (6%) and at most 0.15, at a deep defect in silicon. A cutoff of 600 eV with harder PAW files for the light elements moved 20 shifts by a mean 0.01 eV (0.7%). Like atoms' core levels in the perfect cells differ by up to 0.04 eV, and mostly by under 0.01, so a shift of under 0.1 eV means little. Searching 61 defects again, with three times the random moves, found a lower state at 7 of their 183 stable charges (4%).", "notes": ["In our tests on a few gas molecules, the frozen core of this PAW file for Si made Si 2p shifts about 10% larger than all-electron ΔSCF's in PySCF with bonds to F or Cl, and about 20% with bonds to O."], "lines": [{"line": "C 1s", "atom": "C2", "which": "the defect's own C", "neighbours_in_r²SCAN": "2 Si at 1.75 to 1.79 Å and 1 Ge at 1.81 Å", "Bader_charge_in_r²SCAN_e": -2.33, "against": "the line of C_Si(0) in the same crystal", "shift_eV": {"r²SCAN": -11.87, "HSE06": -12.01, "PBEsol": -11.3}, "agreement_between_methods": "The three methods agree on the sign. They span 0.71 eV, or 6% of their mean size.", "parts_in_r²SCAN_eV": {"initial_state": -10.57, "screening": -1.3}, "alignment_and_images_included_in_r²SCAN_eV": -1.37, "reference_sites_in_r²SCAN": [{"neighbours": "4 O at 1.39 to 1.40 Å", "Bader_charge_e": 2.34}]}, {"line": "Ge 2p", "atom": "Ge3", "which": "the defect's own Ge", "neighbours_in_r²SCAN": "3 O at 1.78 to 1.80 Å and 1 C at 1.81 Å", "Bader_charge_in_r²SCAN_e": 2.22, "against": "the line of Ge_Si(0) in the same crystal", "shift_eV": {"r²SCAN": -2.84, "HSE06": -2.85, "PBEsol": -2.75}, "agreement_between_methods": "The three methods agree on the sign. They span 0.10 eV, or 4% of their mean size.", "parts_in_r²SCAN_eV": {"initial_state": -2.44, "screening": -0.4}, "alignment_and_images_included_in_r²SCAN_eV": -1.37, "reference_sites_in_r²SCAN": [{"neighbours": "4 O at 1.73 to 1.74 Å", "Bader_charge_e": 2.58}]}, {"line": "Si 2p", "atom": "Si1", "which": "part of the defect itself, on no site of Si's own or sharing one", "neighbours_in_r²SCAN": "3 O at 1.63 to 1.65 Å and 1 C at 1.79 Å", "Bader_charge_in_r²SCAN_e": 3.15, "against": "the line of Si in the perfect crystal", "shift_eV": {"r²SCAN": -2.9, "HSE06": -2.9, "PBEsol": -2.79}, "agreement_between_methods": "The three methods agree on the sign. They span 0.11 eV, or 4% of their mean size.", "parts_in_r²SCAN_eV": {"initial_state": -2.48, "screening": -0.42}, "alignment_and_images_included_in_r²SCAN_eV": -1.42, "reference_sites_in_r²SCAN": [{"neighbours": "4 O at 1.61 to 1.62 Å", "Bader_charge_e": 3.26}]}], "structure_in_r²SCAN": {"shape": "One Si lies between the sites, with 3 O at 1.63 to 1.65 Å and 1 C at 1.79 Å. One C lies 0.52 Å from a 2-fold site of O, with 2 Si at 1.75 to 1.79 Å and 1 Ge at 1.81 Å. One Ge lies on a 4-fold site of Si, with 3 O at 1.78 to 1.80 Å and 1 C at 1.81 Å. A 4-fold site of Si is empty, 1.33 Å from the Si, 3.12 Å from the C and 4.26 Å from the Ge.", "largest_force_eV_per_Å": 0.02, "triplet_above_the_closed_shell_at_this_structure_and_k_point_eV": 4.32, "nearest_and_most_shifted_atoms": {"columns": "atom, x, y and z (Å from the defect's middle), Bader charge (e), and initial-state shift (eV; C 1s, Ge 2p, O 1s and Si 2p) from its own site in the perfect crystal, or for one of the defect's own atoms from its reference", "rows": ["Si1 0.026 0.798 0.303 +3.15 -2.48", "C2 -0.354 -0.415 -0.959 -2.33 -10.57", "Ge3 0.148 -2.116 -0.584 +2.22 -2.44", "O4 -0.278 0.162 1.769 -1.64 -2.09", "O5 1.583 1.308 0.398 -1.63 -1.93", "O6 -0.869 2.127 -0.081 -1.63 -2.01", "Si7 -1.362 -0.105 -2.359 +3.14 -2.33", "O8 0.050 2.783 2.653 -1.56 -5.06", "O9 1.818 -2.149 0.021 -1.50 -1.85", "O10 0.141 -3.363 -1.856 -1.48 -1.64", "O11 -0.778 -2.943 0.713 -1.48 -1.84", "O12 -2.441 1.095 -1.987 -1.64 -1.76", "Si13 -2.362 2.038 -0.664 +3.24 -1.66", "O14 -0.540 0.408 -3.701 -1.64 -1.69", "O15 -2.207 -1.389 -2.939 -1.64 -1.56", "Si16 1.042 3.892 3.043 +3.20 -3.14", "O17 2.042 4.529 1.866 -1.63 -1.93"]}, "references": {"C_Si(0)": "One C lies on a 4-fold site of Si, with 4 O at 1.39 to 1.40 Å.", "Ge_Si(0)": "One Ge lies on a 4-fold site of Si, with 4 O at 1.73 to 1.74 Å."}, "primitive_cell_Å": ["4.9192 0.0000 0.0000", "-2.4596 4.2602 0.0000", "0.0000 0.0000 5.4160"], "supercell_matrix": [[-2, 1, 0], [-2, -3, 0], [2, 1, 2]], "nearest_image_Å": 13}, "run_times": ["r²SCAN relaxation in VASP, with core levels and a triplet's single point, 3 runs (144 atoms): 1,009 to 1,355 s each on 16 vCPUs (AMD EPYC).", "r²SCAN relaxation of the perfect cell in VASP, with core levels (144 atoms): 308 s on 16 vCPUs (AMD EPYC).", "r²SCAN single point in VASP, and its Bader charges in critic2, 4 runs (144 atoms): 294 to 500 s each on 16 vCPUs (AMD EPYC).", "r²SCAN single points without a core hole and with each, in VASP, from a semilocal warm-up, 5 runs (144 atoms): 367 to 946 s each on 16 vCPUs (AMD EPYC).", "HSE06 single point without a core hole, in VASP, from a semilocal warm-up, 4 runs (144 atoms): 564 to 994 s each on 16 vCPUs (AMD EPYC, Intel Xeon).", "HSE06 single point with a core hole, in VASP, from a semilocal warm-up, 7 runs (144 atoms): 522 to 1,145 s each on 16 vCPUs (AMD EPYC).", "PBEsol single points without a core hole and with each, in VASP, from a semilocal warm-up, 5 runs (144 atoms): 124 to 235 s each on 16 vCPUs (AMD EPYC).", "PBEsol single point without a core hole, in VASP, from a semilocal warm-up (144 atoms): 79 s on 16 vCPUs (Intel Xeon)."]}